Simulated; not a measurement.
{"fragment": "cyclo[CH(CH2CH3)CH2CH2CH2CH2]", "formula": "C7H14", "face": "RuAl(100)", "about": "Part of a network of reactions for the thermal atomic layer deposition of RuAl on itself. The slab was cut from the crystal at rev-vdW-DF2's lattice (a = 2.993 Å), and is 8.8 Å thick, with its lowest 57% of atoms held and Al outermost. In rev-vdW-DF2 it had the lowest surface energy of 8 endings of 5 low-index faces that aren't polar, each in its smallest cell, at chemical potentials midway between those of the film's equilibria with its two neighbouring solids. In rev-vdW-DF2's tests of this slab with Cl, CO and an adatom, a finer k-mesh than the energies' moved an energy of adsorption by up to 0.02 eV (0.9%), a wider cell (where the site was the same) by 0.02 eV (0.9%), and more held layers by 0.02 eV (1.2%), where the percentages are of those energies' mean size.", "method": "Plane-wave PAW DFT. rev-vdW-DF2 made the structures and vibrations, from starts that learned potentials proposed, and r²SCAN+rVV10, optB88-vdW and RPBE are single points on those structures. optB88-vdW is close kin to rev-vdW-DF2, so their agreement shows little, and RPBE has no dispersion, so it binds large fragments too weakly. A star marks what is adsorbed. Each fragment is alone in its cell on a clean face, where a film that grows is crowded and rough. Energies are electronic, with no zero-point energy unless they say so. The slab is Al48Ru36, with its lowest 48 atoms held, in a cell of 1.07 nm² by 27.5 Å, with a dipole correction. Its k-mesh is 2×2 shifted for structures and 3×3 for energies, which are extrapolated from a Gaussian smearing of 0.2 eV. Each energy had a search for lower electronic states. rev-vdW-DF2's also tested for a magnet, and the other methods have spin only where it found one. Free molecules and solids were relaxed in rev-vdW-DF2 too, in cells and meshes of their own, and each method has one cutoff for them and the slab. Atoms count as bonded within 1.22 times the sum of their covalent radii plus 0.1 Å, and hollows of different stacking aren't told apart. Wavenumbers are with the slab held still, so by the reduced mass the stretch of a bond to one of its atoms is too low, by up to about half where that atom is much the lighter.", "search": "The learned potential PET-MAD relaxed 112 starts, which were made by docking it at random sites. It then tried 96 changes to the lowest. Another learned potential relaxed 144 more starts. DFT relaxed 5 of the proposed structures.", "known_errors": ["Against 9 binding energies of H, O and small molecules on Ru, Rh and Ir, derived from measurements, the mean absolute error was 0.33 eV (29% of the mean size) in rev-vdW-DF2, 0.49 (43%) in r²SCAN+rVV10, 0.33 (29%) in optB88-vdW and 0.29 (25%) in RPBE. In rev-vdW-DF2, all of them were too strong. RPBE's error is mostly that of NH₃ and two alkanes, which it binds too weakly or not at all. In rev-vdW-DF2, 7 differences between them of over 0.2 eV (0.61 on average) were 25% off, and 100% had the right sign. So rev-vdW-DF2 missed our pass mark (0.2 eV and 25%, with differences under 50% off and 85% right in sign). Trends between faces are barely tested. No measured case had a halogen, a precursor or a large ligand, or was on Mo or a compound.", "A random 75 early fragments were searched again, about three times as hard and from another seed. In rev-vdW-DF2 that found a state over 0.1 eV lower (3% of a mean formation energy) in 6 of them, by at most 0.8 eV. The larger ones among them had had about 50 to 65 starts on PET-MAD, where later ones have 112."], "adsorption_energy_eV": {"reaction": "cyclo[CH(CH2CH3)CH2CH2CH2CH2](g) → cyclo[CH(CH2CH3)CH2CH2CH2CH2]*", "rev-vdW-DF2": -0.57, "r²SCAN+rVV10": -0.57, "optB88-vdW": -0.67, "RPBE": 0.22, "range": "0.89 eV, 175% of their mean size (0.10 eV without RPBE)", "signs": "differ, but only by RPBE's"}, "formation_energy_eV": {"reaction": "7 CH4(g) → cyclo[CH(CH2CH3)CH2CH2CH2CH2]* + 7 H2(g)", "rev-vdW-DF2": 4.07, "r²SCAN+rVV10": 4.7, "optB88-vdW": 3.98, "RPBE": 5.89, "range": "1.91 eV, 41% of their mean size (0.72 eV without RPBE)", "signs": "agree"}, "desorption": {"about": "Whole, by detailed balance with an ideal gas, assuming that every collision sticks with no barrier, on 15 sites a nm². It may react sooner. The adsorbate's atoms vibrate harmonically on a rigid slab, with imaginary modes and those under 50 cm⁻¹ raised to that, which understates the entropy of what is loosely bound.", "°C": [200, 300, 400], "rev-vdW-DF2_zero_point_change_on_adsorbing_eV": -0.03, "free_energy_of_adsorption_at_10_Pa_eV": {"rev-vdW-DF2": [0.66, 0.92, 1.16], "r²SCAN+rVV10": [0.66, 0.91, 1.16], "optB88-vdW": [0.56, 0.81, 1.06]}, "log10_rate_constant_per_s": {"rev-vdW-DF2": [11.0, 11.9, 12.5], "r²SCAN+rVV10": [11.0, 11.9, 12.5], "optB88-vdW": [9.8, 11.0, 11.7], "range": [1.2, 0.9, 0.8]}, "unbound_at_this_structure_or_too_weakly_bound_for_a_rate_in": ["RPBE"]}, "in_rev-vdW-DF2": {"bonded": "no bond to the slab", "bonds_to_the_slab_Å": "none, and the nearest contact is 2.36 Å", "own_bonds_Å": {"C1–C5": 1.53, "C5–C8": 1.52, "C8–C10": 1.53, "C10–C13": 1.53, "C13–C16": 1.54, "C8–C19": 1.54, "C16–C19": 1.55}, "bader_charge_e": -0.14, "bader_charges_e": {"C1": 0.02, "C5": 0.06, "C8": 0.05, "C10": 0.03, "C13": 0.04, "C16": 0.03, "C19": 0.03}, "work_function_eV": {"clean": 3.36, "with_it": 3.07}, "largest_move_of_a_slab_atom_Å": 0.01, "wavenumbers_cm-1": "38 43 47 60 67 75 90 127 180 212 249 382 414 530 596 731 748 793 846 882 902 927 936 949 997 1018 1032 1084 1120 1153 1160 1178 1214 1225 1243 1251 1270 1271 1288 1315 1326 1361 1413 1416 1426 1427 1443 1446 1450 2707 2828 2887 2901 2902 2912 2919 2931 2944 2973 2981 2985 2990 3005", "poses_and_their_eV_above_it_on_the_structures_mesh": [["no bond to the slab", 0.0], ["no bond to the slab", 0.02]], "structure_Å": "C1 0.00 0.00 3.81; H2 0.18 -0.92 4.39; H3 0.72 0.76 4.16; H4 0.23 -0.22 2.75; C5 -1.44 0.49 3.96; H6 -1.56 1.45 3.44; H7 -1.66 0.69 5.03; C8 -2.48 -0.49 3.43; H9 -2.27 -0.65 2.34; C10 -2.51 -1.88 4.07; H11 -1.65 -2.51 3.80; H12 -2.51 -1.77 5.18; C13 -3.85 -2.46 3.60; H14 -4.20 -3.31 4.20; H15 -3.73 -2.84 2.56; C16 -4.83 -1.26 3.61; H17 -5.53 -1.31 2.76; H18 -5.44 -1.27 4.52; C19 -3.94 0.00 3.55; H20 -4.04 0.60 4.47; H21 -4.21 0.67 2.72"}, "run_times": ["a search for a fragment's poses with the learned potential PET-MAD (105 atoms): 793 s on 16 vCPUs (AMD EPYC).", "relaxations with a learned potential, and not DFT (105 atoms): 31 s on one shared H100.", "rev-vdW-DF2 relaxation of a slab, 6 runs (84 to 105 atoms): 28 to 264 s each on 16 vCPUs (AMD EPYC).", "rev-vdW-DF2 single point on a slab, with a search for lower electronic states, 3 runs (84 to 105 atoms): 16 to 357 s each on 16 vCPUs (AMD EPYC).", "r²SCAN+rVV10 single point on a slab, with a search for lower electronic states, 2 runs (84 to 105 atoms): 105 to 202 s each on 16 vCPUs (AMD EPYC).", "optB88-vdW single point on a slab, with a search for lower electronic states, 2 runs (84 to 105 atoms): 30 to 63 s each on 16 vCPUs (AMD EPYC).", "RPBE single point on a slab, with a search for lower electronic states, 2 runs (84 to 105 atoms): 25 to 47 s each on 16 vCPUs (AMD EPYC).", "rev-vdW-DF2 force constants of an adsorbate by finite differences in the DFT code, 4 runs (105 atoms): 494 to 646 s each on 16 vCPUs (AMD EPYC)."]}